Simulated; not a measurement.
{"formula": "Ba2SrV2O8", "space_group": "R-3m", "property": "large polarons", "method": {"name": "r²SCAN, by Fröhlich's model and Feynman's solution of it, from the band masses, the Born charges and the vibrations at Γ", "program": "dft", "known_error": "In our tests on six simple semiconductors and halides, the electrons' coupling lay within 20% of the value that follows from measurements in five (listed by Devreese, arXiv:cond-mat/0004497) and was half of it in CuCl (whose measured phonon we took from memory), and holes, edges of d or f bands and compounds of Pb, Bi or Po weren't tested."}, "notes": ["The remaining notes are on the crystal's structure and ground state.", "In our tests on thirteen oxides of pentavalent V, the gap in r²SCAN was from 13% narrower than the measured one to 30% wider, and more often wider."], "caution": "Some of these results are doubtful; see the notes after them.", "structure": {"cell": {"a": 5.742, "c": 21.05}, "sites": [["Ba", "6c", 0, 0, 0.2033], ["Sr", "3a", 0, 0, 0], ["V", "6c", 0, 0, 0.4037], ["O", "6c", 0, 0, 0.3237], ["O", "18h", 0.163, 0.837, 0.5694]], "relaxed_in": "r²SCAN", "starting_structure": "a calculated one from the Open Quantum Materials Database"}, "values": {"electron_frohlich_coupling": null, "electron_polaron_binding_meV": null, "electron_polaron_mass_m_e": null, "hole_frohlich_coupling": null, "hole_polaron_binding_meV": null, "hole_polaron_mass_m_e": null, "mean_longitudinal_polar_phonon_meV": null}, "ground_state": {"method": "r²SCAN", "program": "dft", "energy_above_hull_meV_per_atom": 16, "magnetic_order": "none"}, "notes_on_the_results": {"notes": ["A vibration at Γ is imaginary, at 46i cm⁻¹, so the crystal would distort. That vibration's kinetic energy is 49% O and 48% Sr. The model can't be solved with that vibration. ε∞, which doesn't depend on the vibrations, is 3.65.", "The remaining notes are on the crystal's structure and ground state.", "Another structure of this formula, one from the Materials Project in space group R3m, lies 7 meV per atom below the crystal."]}, "run_times": {"this_property": ["r²SCAN DFPT Γ-point phonons, permittivity and Born charges with their ground state (13 atoms, 4×4×4 k-mesh, further k-points of its own for the field's response): 40 s on 16 vCPUs (Intel Xeon).", "r²SCAN single point with band energies (13 atoms, 4×4×4 k-mesh, bands at 98 k-points): 4 s on 16 vCPUs (AMD EPYC).", "r²SCAN single point with band energies, 3 runs (13 atoms, 4×4×4 k-mesh): from 7 s (bands at 4 k-points) to 18 s (bands at 56 k-points) on 4 vCPUs (Intel Xeon), summing to 34 s.", "Together these used 14 vCPU-minutes."]}}